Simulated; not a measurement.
{"material": "amorphous Si₂N₂O", "defect": "Ta in place of Si", "method": "These results are calculated by density functional theory, in the hybrid HSE06 unless a key names another functional. The film is modelled by 6 periodic cells, with no surface, which were chosen from 32 for a low energy, a wide gap and few dangling bonds. First the learned potential PET-MAD-S 1.6 quenched 1 from the melt at about 60 K/ps, with springs to keep hot anions from pairing; learned NEP potentials quenched 5 from the melt at about 4 K/ps and a chosen density, with springs against gas molecules, and the learned PET-MAD-S 1.6 annealed those. r²SCAN then aged each by keeping whichever of over 100 local disturbances lowered it, and r²SCAN+rVV10 relaxed it to zero stress. Plain r²SCAN then relaxed its atoms once more. Each site is a random Si atom of a cell. The film only relaxes about the defect, and isn't melted or annealed with it, so an impurity that was there during growth may be bonded otherwise. Our plane-wave PAW DFT code relaxed each charge at fixed volume and spin, first in r²SCAN (500 eV) from distorted starts and from the neighbouring charges' structures, and then in HSE06 (450 eV) from the best of those, at the k-point (¼, ¼, ¼), with Γ too for the band edges. Spin–orbit coupling and zero-point motion are left out. Charged cells have Kumagai and Oba's correction, and vertical levels that of Gake et al., both in our own code, with the film's dielectric constants from perturbation theory in r²SCAN, at Γ in one to three of its cells.", "known_error": "In our tests, mostly on vacancies, H and main-group guests in oxides and nitrides, a site's thermodynamic level in HSE06 moved by 0.05 eV in VASP at the same structures (root mean square), by 0.2 in a cell four times as large, and by 0.2 with 60% more starts, which moved a mean of six sites by 0.1. Most hardly moved, and a few by 1 eV or more. Those starts moved HSE06's vertical levels by 0.4 eV, and formation energies in both HSE06 and r²SCAN by 0.2, apart from two sites in Si₃N₄. Where we compared them, HSE06's gaps of such cells lay from about 1.5 eV under measured ones (SiO₂ and AlN) to about 1 over (Nb₂O₅), so whether a level near an edge is in a real film's gap isn't settled.", "check_against_measurements": "We found no measured level of an identified defect in an amorphous nitride. In HSE06, eleven vertical levels in amorphous oxides were 0.9 eV from measured absorption, photoemission and detrapping energies (root mean square), which misses our bar of 0.6, though an absorption also has the attraction that these leave out. The error in a change was 1.2 eV, against 2.1 for predicting none. HSE06's thermodynamic levels in two silicate glasses failed against redox potentials in melts: under 80% of pairs were in order, and changes were worse than predicting none. A melt compensates each charge and these cells don't, and the errors follow the defect's charge, by about 1 eV for each unit.", "definitions": "A level is the Fermi level at which two relaxed charges are equal in energy, whatever barrier lies between them. A vertical level keeps the atoms of its first charge, and has no attraction between electron and hole. Each method's edges are its own highest filled and lowest empty levels of the same cell with nothing added. They can be tail states, and they and the film's own traps can lie on the miscoordinated atoms that a fast quench leaves. U is the level at which a charge gains an electron less that at which it loses one. It is given only at sites where every carrier is on or beside the defect, and the spin on the Ta changes in both steps with no bond between anions made or broken, so its mean needn't be the difference of the mean levels. A carrier counts as spread if under about half of it lies in a sphere of 15 atoms' volume. So small a cell can't hold a shallow, hydrogen-like state. A state with no unpaired electron is spin-restricted. Each method has its own state of each charge, which is the lowest that it found, except that one with a spread carrier has to be 0.7 eV lower to count, and one with a carrier trapped elsewhere 0.5 eV. Charges that weren't tried can be lower, as the film itself can trap further carriers. A bond is any contact within 0.45 Å of the covalent radii's sum that no third atom bridges at over 80°. Formation energies have the Fermi level at the method's own valence edge, and exchange atoms with bcc Ta and Si. They leave out what the glass itself gained, where undoing the defect shows a gain. If the Ta held all the change, its formal valence would be the charge plus 4.", "charges_tried": ["+1", "0", "−1"], "sites": 6, "levels": [{"charges": "+1/0", "above_valence_edge_in_hse06_ev": {"mean": 2.47, "standard_deviation": 0.53, "sites": 6}, "below_conduction_edge_in_hse06_ev": {"mean": 2.21, "standard_deviation": 0.49, "sites": 6}, "above_valence_edge_by_site_in_hse06_ev": [2.63, 1.76, 1.98, 2.71, 2.5, 3.23], "above_valence_edge_in_r2scan_ev": {"mean": 1.87, "standard_deviation": 0.51, "sites": 6}}, {"charges": "0/−1", "above_valence_edge_in_hse06_ev": {"mean": 3.19, "standard_deviation": 0.49, "sites": 6}, "below_conduction_edge_in_hse06_ev": {"mean": 1.49, "standard_deviation": 0.47, "sites": 6}, "above_valence_edge_by_site_in_hse06_ev": [3.76, 3.79, 2.97, 2.52, 3.03, 3.09], "above_valence_edge_where_all_carriers_are_on_or_beside_the_defect_in_hse06_ev": {"mean": 3.33, "standard_deviation": 0.41, "sites": 5}, "above_valence_edge_in_r2scan_ev": {"mean": 2.51, "standard_deviation": 0.52, "sites": 6}, "notes_on_hse06": ["At 1 of the 6 sites a carrier lies mainly on the film's atoms beyond the defect's first neighbours at charge −1, in a trap that the film has anyway or that the defect made."]}, {"charges": "+1/−1", "above_valence_edge_in_hse06_ev": {"mean": 2.83, "standard_deviation": 0.29, "sites": 6}, "below_conduction_edge_in_hse06_ev": {"mean": 1.85, "standard_deviation": 0.24, "sites": 6}, "above_valence_edge_by_site_in_hse06_ev": [3.19, 2.78, 2.48, 2.61, 2.77, 3.16], "above_valence_edge_where_all_carriers_are_on_or_beside_the_defect_in_hse06_ev": {"mean": 2.87, "standard_deviation": 0.3, "sites": 5}, "above_valence_edge_in_r2scan_ev": {"mean": 2.19, "standard_deviation": 0.27, "sites": 6}, "notes_on_hse06": ["At 1 of the 6 sites a carrier lies mainly on the film's atoms beyond the defect's first neighbours at charge −1, in a trap that the film has anyway or that the defect made."]}], "vertical_levels": [{"from_charge": "+1", "to_charge": "0", "above_valence_edge_in_hse06_ev": {"mean": 3.33, "standard_deviation": 0.57, "sites": 6}, "below_conduction_edge_in_hse06_ev": {"mean": 1.35, "standard_deviation": 0.53, "sites": 6}, "above_valence_edge_by_site_in_hse06_ev": [3.52, 2.54, 2.81, 3.5, 3.47, 4.14]}, {"from_charge": "0", "to_charge": "+1", "above_valence_edge_in_hse06_ev": {"mean": 1.52, "standard_deviation": 0.4, "sites": 6}, "below_conduction_edge_in_hse06_ev": {"mean": 3.17, "standard_deviation": 0.33, "sites": 6}, "above_valence_edge_by_site_in_hse06_ev": [1.76, 0.95, 1.12, 1.9, 1.54, 1.83]}, {"from_charge": "0", "to_charge": "−1", "above_valence_edge_in_hse06_ev": {"mean": 4.54, "standard_deviation": 0.44, "sites": 6}, "below_conduction_edge_in_hse06_ev": {"mean": 0.15, "standard_deviation": 0.27, "sites": 6}, "above_valence_edge_by_site_in_hse06_ev": [4.86, 4.34, 3.83, 5.07, 4.43, 4.68], "notes_on_hse06": ["At 2 of the 6 sites it lies within the conduction band."]}, {"from_charge": "−1", "to_charge": "0", "above_valence_edge_in_hse06_ev": {"mean": 1.84, "standard_deviation": 0.8, "sites": 5}, "below_conduction_edge_in_hse06_ev": {"mean": 2.83, "standard_deviation": 0.9, "sites": 5}, "above_valence_edge_by_site_in_hse06_ev": [1.26, 3.22, 1.41, null, 1.49, 1.82], "notes_on_hse06": ["At 1 of the 6 sites there is no value, as a carrier lay away from the defect, the orbital nearest the gap wasn't the defect's, the changed state wasn't found on it, or a calculation failed. The mean leaves such sites out."]}], "u_by_charge_in_hse06_ev": {"0": {"mean": 0.91, "standard_deviation": 0.8, "sites": 5}}, "states_in_hse06": [{"charge": "+1", "sites_where_it_is_the_lowest_of_the_charges_tried_somewhere_in_the_gap": 6, "sites_by_unpaired_electrons": {"0": 6}, "bonds_of_the_added_Ta": {"N": {"mean_number": 4.0, "mean_length_angstrom": 1.98}, "O": {"mean_number": 0.5, "mean_length_angstrom": 1.88}}, "formation_energy_in_r2scan_ev": {"mean": -0.39, "standard_deviation": 0.83, "sites": 6}}, {"charge": "0", "sites_by_where_its_carriers_lie": {"on or beside the defect": 6}, "sites_where_it_is_the_lowest_of_the_charges_tried_somewhere_in_the_gap": 4, "sites_by_unpaired_electrons": {"1": 6}, "sites_by_element_with_most_spin": {"Ta": 6}, "spin_on_the_added_Ta_where_the_state_has_unpaired_electrons": {"mean": 0.63, "standard_deviation": 0.15, "sites": 6}, "bonds_of_the_added_Ta": {"N": {"mean_number": 4.0, "mean_length_angstrom": 2.03}, "O": {"mean_number": 0.5, "mean_length_angstrom": 1.91}}, "formation_energy_in_r2scan_ev": {"mean": 1.48, "standard_deviation": 0.7, "sites": 6}}, {"charge": "−1", "sites_by_where_its_carriers_lie": {"on or beside the defect": 5, "some trapped elsewhere in the film": 1}, "sites_where_it_is_the_lowest_of_the_charges_tried_somewhere_in_the_gap": 6, "sites_by_unpaired_electrons": {"0": 6}, "the_guests_spin_and_bonds_are_of": "the 5 of these sites with no carrier elsewhere", "bonds_of_the_added_Ta": {"N": {"mean_number": 4.0, "mean_length_angstrom": 2.04}, "O": {"mean_number": 0.4, "mean_length_angstrom": 1.93}, "Si": {"mean_number": 0.4, "mean_length_angstrom": 2.63}}, "formation_energy_in_r2scan_ev": {"mean": 3.98, "standard_deviation": 0.94, "sites": 6}}], "film": {"cells": 6, "atoms_in_a_cell": {"N": 44, "O": 22, "Si": 44}, "atoms_of_all_its_cells_by_number_of_bonds_in_r2scan": {"N": {"2": 3, "3": 257, "4": 4}, "O": {"2": 128, "3": 4}, "Si": {"4": 259, "5": 5}}, "density_in_r2scan_rvv10_g_per_cm3": 2.84, "static_dielectric_constant_in_r2scan": 6.31, "electronic_dielectric_constant_in_r2scan": 3.33, "gap_in_hse06_ev": 4.68, "gap_in_r2scan_ev": 3.73, "cells_found_to_trap_one_hole_stably_with_nothing_added_in_hse06": "6 of 6", "level_of_that_hole_above_valence_edge_in_hse06_ev": {"mean": 0.44, "standard_deviation": 0.3, "sites": 6}, "cells_found_to_trap_one_electron_stably_with_nothing_added_in_hse06": "6 of 6", "level_of_that_electron_above_valence_edge_in_hse06_ev": {"mean": 3.75, "standard_deviation": 0.5, "sites": 6}}, "run_times": ["a batch of r²SCAN relaxations in our DFT code, 66 runs (110 atoms): 11 to 474 s each on 16 vCPUs (AMD EPYC).", "a batch of r²SCAN single points in our DFT code, 6 runs (110 atoms): 8 to 13 s each on 16 vCPUs (AMD EPYC).", "a batch of HSE06 relaxations in our DFT code, 30 runs (110 atoms): 35 to 355 s each on 16 vCPUs (AMD EPYC).", "a batch of HSE06 single points in our DFT code, 12 runs (110 atoms): 23 to 561 s each on 16 vCPUs (AMD EPYC)."]}